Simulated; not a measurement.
{"step": "SiH2SiH2* → 2 SiH2*", "face": "C54-TiSi₂(111)", "about": "Part of a network of reactions for the thermal atomic layer deposition of TiSi2 on itself. The slab was cut from the crystal at rev-vdW-DF2's lattice (a = 4.805, b = 8.267, c = 8.541 Å), and is 6.9 Å thick, with its lowest 42% of atoms held and Si outermost. In rev-vdW-DF2 it had the lowest surface energy of 26 endings of 9 low-index faces that aren't polar, each in its smallest cell, at chemical potentials midway between those of the film's equilibria with its two neighbouring solids. In rev-vdW-DF2's tests of this slab with Cl, CO and an adatom, a finer k-mesh than the energies' moved an energy of adsorption by up to 0.01 eV (1.1%), a wider cell (where the site was the same) by 0.006 eV (0.5%), and more held layers by 0.04 eV (3.5%), where the percentages are of those energies' mean size. The film is taken to be this form of the crystal, though it may grow in another, or be amorphous.", "method": "Plane-wave PAW DFT in our DFT code. rev-vdW-DF2 made the structures and vibrations, from starts that learned potentials proposed, and r²SCAN+rVV10, optB88-vdW and RPBE are single points on those structures. optB88-vdW is close kin to rev-vdW-DF2, so their agreement shows little, and RPBE has no dispersion, so it binds large fragments too weakly. A star marks what is adsorbed. Each fragment is alone in its cell on a clean face, where a film that grows is crowded and rough. Energies are electronic, with no zero-point energy unless they say so. The slab is Ti24Si48, with its lowest 30 atoms held, in a cell of 1.36 nm² by 22.5 Å, with a dipole correction. Its k-mesh is 2×2 shifted for structures and 3×3 for energies, which are extrapolated from a Gaussian smearing of 0.2 eV. Each energy had a search for lower electronic states. rev-vdW-DF2's also tested for a magnet, and the other methods have spin only where it found one. Wavenumbers are with the slab held still, so by the reduced mass the stretch of a bond to one of its atoms is too low, by up to about half where that atom is much the lighter. Reactants and products are each at their lowest found, and apart, from runs that aren't among those timed here. Atoms count as bonded within 1.22 times the sum of their covalent radii plus 0.1 Å, and hollows of different stacking aren't told apart.", "search": "The learned potential PET-MAD began 18 scans and 40 guesses with the bonds half made, and refined the lowest, which it also tried at 24 other places. Another learned potential climbed from 32 copies of the lowest tops. DFT tried 3 of the lowest paths, and a lower one may exist. Moves between sites and conformers are taken to be faster than the step. One calculator jumped between all these structures, which is the likely cause of any warning on its trajectory's energy.", "known_errors": ["Against 15 barriers of small molecules on Ru, Rh, Ir and NiAl, derived from measurements (three are those of functionals that match molecular beams, one of them RPBE), the mean absolute error was 0.41 eV (46% of the mean size) in rev-vdW-DF2, 0.50 (55%) in r²SCAN+rVV10, 0.35 (39%) in optB88-vdW and 0.16 (18%) in RPBE. On average rev-vdW-DF2 put the 7 from the gas 0.56 eV (77%) too low, the 5 splittings on the surface 0.29 eV (31%) too low and the 3 recombinations 0.28 eV (22%) too high. In rev-vdW-DF2, 29 differences between them of over 0.2 eV (0.87 on average) were 58% off, and 86% had the right sign. So rev-vdW-DF2 missed our pass mark (0.2 eV and 25%, with differences under 50% off and 85% right in sign). RPBE met it. Trends between faces are barely tested. No measured case had a halogen, a precursor or a large ligand, or was on Mo or a silicide.", "A random 162 steps were searched again on PET-MAD alone, about three times as hard and from another seed. In rev-vdW-DF2 its top was over 0.1 eV lower (about 14% of a typical barrier) in 24, and that much higher in 11. Only 10 of the lower ones were converged saddles that lead to the products, and those were at most 0.5 eV lower.", "As a test of the program alone, VASP made r²SCAN+rVV10 single points on the same structures for 1099 steps of smaller fragments without spin. Its barriers differed from our DFT code's by a mean 0.004 eV (0.6% of their mean size), and by at most 0.03."], "outcome": "The top is a saddle that was converged on DFT's forces, with a negative curvature along its mode. DFT relaxations from its two sides gave the structures before and after it. Those could stop at 0.05 eV/Å, so either may be a shelf and no true minimum.", "top_above_the_reactants_eV": {"rev-vdW-DF2": 0.37, "r²SCAN+rVV10": 0.31, "optB88-vdW": 0.53, "RPBE": 0.38, "range": "0.22 eV, 55% of their mean size (0.22 eV without RPBE)"}, "reaction_energy_eV": {"rev-vdW-DF2": -0.1, "r²SCAN+rVV10": -0.17, "optB88-vdW": -0.07, "RPBE": -0.15, "range": "0.10 eV, 82% of their mean size (0.10 eV without RPBE)", "signs": "agree"}, "rates": {"about": "By transition-state theory, at kT/h over the highest in free energy of the top and the two sides, with no tunnelling, diffusion or count of equivalent paths. Where two fragments meet, a constant is per site, and is to be multiplied by both coverages. The adsorbate's atoms vibrate harmonically on a rigid slab, with imaginary modes and those under 50 cm⁻¹ raised to that, which understates the entropy of what is loosely bound.", "°C": [200, 300, 400], "forward": {"rev-vdW-DF2_zero_point_change_to_the_top_eV": -0.05, "rev-vdW-DF2_prefactor_over_the_top_at_300_°C_per_s": "2.2e+12", "log10_rate_constant_per_s": {"rev-vdW-DF2": [8.9, 9.5, 9.9], "r²SCAN+rVV10": [9.6, 10.1, 10.4], "optB88-vdW": [7.2, 8.1, 8.7], "RPBE": [8.8, 9.4, 9.9], "range": [2.4, 2.0, 1.7], "range_without_RPBE": [2.4, 2.0, 1.7]}}, "backward": {"rev-vdW-DF2_zero_point_change_to_the_top_eV": -0.02, "rev-vdW-DF2_prefactor_over_the_top_at_300_°C_per_s": "1.1e+12", "log10_rate_constant_per_s": {"rev-vdW-DF2": [7.3, 8.1, 8.7], "r²SCAN+rVV10": [7.2, 8.0, 8.6], "optB88-vdW": [5.9, 7.0, 7.7], "RPBE": [6.7, 7.6, 8.2], "range": [1.4, 1.1, 1.0], "range_without_RPBE": [1.4, 1.1, 1.0]}}}, "in_rev-vdW-DF2": {"apart": {"SiH2SiH2*": "Si to 1 Si and 1 Ti (×2)", "SiH2*": "Si to 2 Si and 1 Ti"}, "along_the_path": {"before": {"eV_against_the_top_on_the_structures_mesh": -0.07, "parting_Si1–Si4_Å": 2.43, "bonded": "Si to 2 Si and 1 Ti; Si to 2 Si and 2 Ti; H to 1 Ti"}, "top": {"eV_against_the_top_on_the_structures_mesh": 0.0, "parting_Si1–Si4_Å": 2.68, "bonded": "Si to 2 Si and 1 Ti; Si to 2 Si and 2 Ti; H to 1 Ti"}, "after": {"eV_against_the_top_on_the_structures_mesh": -0.13, "parting_Si1–Si4_Å": 3.46, "bonded": "Si to 2 Si and 1 Ti; Si to 2 Si and 2 Ti; H to 1 Ti"}}, "at_the_top": {"bonds_to_the_slab_Å": {"Si1–Si(s)": [2.43, 2.61], "Si1–Ti(s)": [2.72], "Si4–Si(s)": [2.44, 2.47], "Si4–Ti(s)": [2.65, 2.88], "H6–Ti(s)": [1.9]}, "own_bonds_Å": {"Si1–H2": 1.51, "Si1–H3": 1.51, "Si1–Si4": 2.68, "Si4–H5": 1.5, "Si4–H6": 1.67}, "bader_charge_e": -0.45, "bader_charges_e": {"Si1": 1.15, "H2": -0.62, "H3": -0.63, "Si4": 0.81, "H5": -0.6, "H6": -0.57}, "work_function_eV": {"clean": 4.68, "with_it": 4.62}, "d_band_centre_of_the_bonded_atoms_when_clean_eV": 1.1, "largest_move_of_a_slab_atom_Å": 0.22, "wavenumbers_cm-1": "37 134 170 228 250 270 397 420 449 510 555 598 918 1223 1288 2007 2043 2059", "structure_Å": "Si1 0.00 0.00 1.37; H2 1.05 -0.96 1.88; H3 -0.34 0.82 2.59; Si4 -1.25 -2.33 0.92; H5 -0.97 -3.00 2.23; H6 -2.86 -2.75 0.96; Ti(s) -0.31 1.34 -0.97; Si(s) 1.63 -0.16 -0.66; Si(s) -2.04 -0.18 0.05; Ti(s) -0.23 -1.73 -1.71; Ti(s) -3.18 -2.45 -0.90; Si(s) -1.20 -4.08 -0.82"}}, "doubts": ["Some of these results are doubtful; see the notes after them."], "notes_on_the_results": {"doubts": ["On a rigid slab the saddle has no imaginary mode, so its lowest one is left out of the rates."]}, "run_times": ["a search for a fragment's poses with the learned potential PET-MAD (78 atoms): 149 s on 16 vCPUs (AMD EPYC).", "a search for a step's saddles with the learned potential PET-MAD (78 atoms): 602 s on 16 vCPUs (AMD EPYC).", "rev-vdW-DF2 search for a saddle and its ends in our DFT code, with the learned potential PET-MAD choosing the steps, 2 runs (78 atoms): 171 to 654 s each on 16 vCPUs (AMD EPYC).", "rev-vdW-DF2 relaxation of a slab in our DFT code (72 atoms): 25 s on 16 vCPUs (AMD EPYC).", "rev-vdW-DF2 single point on a slab in our DFT code, with a search for lower electronic states, 3 runs (72 to 78 atoms): 15 to 255 s each on 16 vCPUs (AMD EPYC).", "r²SCAN+rVV10 single point on a slab in our DFT code, with a search for lower electronic states, 2 runs (72 to 78 atoms): 68 to 113 s each on 16 vCPUs (AMD EPYC).", "optB88-vdW single point on a slab in our DFT code, with a search for lower electronic states, 2 runs (72 to 78 atoms): 23 to 48 s each on 16 vCPUs (AMD EPYC).", "RPBE single point on a slab in our DFT code, with a search for lower electronic states, 2 runs (72 to 78 atoms): 31 to 39 s each on 16 vCPUs (AMD EPYC).", "searches for saddles and their ends with a learned potential, and not DFT (78 atoms): 17 s on one shared H100.", "rev-vdW-DF2 force constants of an adsorbate by finite differences in our DFT code (78 atoms): 421 s on 16 vCPUs (AMD EPYC)."]}